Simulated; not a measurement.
{"property": "adsorption energy", "adsorbate": "CF3", "adsorbate_name": "trifluoromethyl radical", "adsorbate_formula": "CF3", "surface": "Ru(0001), with a quarter layer of O in hcp hollows (2×2)", "series": ["Adsorption of CFx on Ru(0001), with a quarter layer of O in hcp hollows (2×2), changing the number of F", "Adsorption of CF3 on the metals, nitrides and oxides that meet in selective deposition, changing the surface", "Adsorption of CF3 on Ru(0001), changing how the surface is ended"], "definition": "The energy of the slab with one adsorbate, less those of the relaxed clean slab and the free adsorbate, so that a negative one means binding. It has no zero-point, thermal or spin–orbit term.", "method": "Plane-wave PAW DFT, with a dipole correction and Gaussian smearing of 0.2 eV, extrapolated to none. r²SCAN+rVV10 relaxed the slabs at a cutoff of 570 eV with a shifted 2×2 mesh, and their energies are single points with a shifted 3×3 mesh. rev-vdW-DF2 and vdW-DF2 each relaxed the lowest structure and its references again, with no search of its own (so a looser form may be lower in it) and with the slab scaled to its own lattice, at 510 eV (570 for vdW-DF2). The free adsorbate is in a box, at Γ with 0.01 eV of smearing. The DFT code's cutoffs are the middle of a smooth edge, and its single points have its search for lower electronic states. The slab's runs have no spin, and that with the adsorbate was tested for a magnetic state.", "slab": "The slab was cut from the bulk crystal, with 4 atomic layers. The lowest 2 are held at the bulk's places. Its cell has 64 Ru and 4 O, and one adsorbate on one side, which is 0.99 per nm².", "search": "The learned potential PET-MAD with D3 and another learned potential proposed poses from 208 starts and 48 further moves. DFT took a few steps in 10 trials, and went on to relax 3. The search was for the whole molecule, and didn't look for its reactions, whose products may lie much lower. Starts were put in contact, so a barrier may lie between the gas and a structure here.", "known_errors": "This sort of face wasn't checked against measurements. On others r²SCAN+rVV10 mostly bound small adsorbates too strongly, with mean errors of 23% for atoms, radicals and CO on bare metals, 31% for other molecules there and 41% on bare conducting compounds. Against the RPA on its own structures, on Cu, Ru, Mo and TiN, r²SCAN+rVV10 bound molecules more strongly by 0.42 eV on average (44%, in 38 cases), and atoms and radicals by 0.45 eV (12%, in 17). rev-vdW-DF2 did so by 21% and 13%. In 70 random cases, two searches that were at least as thorough as this one differed by over 0.05 eV in five (by up to 1.2 eV, or about 50%), and in a sixth only one of them found a minimum with the molecule whole. So a lower structure is missed in a few per cent or more. In 25 cases, 1.3 to 2 times the area moved the energy by 0.02 eV on average (1%), and 0.19 at most. On ten metallic faces two more held layers moved CO's and O's energies by 0.06 eV on average (2%), and by 0.13 at most.", "adsorption_energy_eV": {"r²SCAN+rVV10": -2.28, "rev-vdW-DF2": -2.2, "vdW-DF2": -1.94}, "agreement": "The 3 functionals agree on the sign. They span 0.34 eV, or 15% of r²SCAN+rVV10's value.", "in_r²SCAN+rVV10": {"geometry": {"about": "A bond here is a distance within 0.4 Å of the sum of two covalent radii, or 0.3 Å with H.", "binding": "Its C is bonded to 1 Ru of the surface.", "bonds_to_the_surface": {"adsorbate C (which had bonds to 3 F) to surface Ru": {"ang": [2.12], "bond_index_ICOBI": [0.6]}}, "height_of_its_lowest_C_over_the_outermost_O_ang": 0.96, "its_most_changed_bonds_free_and_adsorbed_ang": {"C–F": [[1.32, 1.366], [1.32, 1.366], [1.32, 1.365]]}, "angles_free_and_adsorbed_deg": {"at its bonded C": [[111.2, 111.2, 111.2], [104.8, 104.8, 104.9]]}, "largest_move_in_the_slab_but_for_H_ang": {"Ru": 0.05}, "shortest_distance_to_its_periodic_images_ang": 8.62}, "parts_of_the_energy_eV": {"straining_the_slab": 0.04, "straining_the_adsorbate": 0.37, "joining_the_two_in_those_shapes": -2.69}, "rVV10's_term_within_the_whole_eV": -0.31, "bader_charges_e": {"net_on_the_adsorbate's_atoms": -0.45, "at_its_closest_bonds_before_and_after": {"adsorbate C (which had bonds to 3 F)": [1.99, 1.58], "surface Ru": [-0.01, 0.13]}}, "dipole_of_the_free_adsorbate_debye": 0.27, "work_function_clean_and_covered_eV": [5.29, 5.76], "d_band_centre_of_the_clean_site_from_the_fermi_level_eV": {"Ru": -1.64}, "moments_muB": {"free_adsorbate": 1.0, "clean_slab": 0.0, "slab_with_the_adsorbate": 0.0, "of_which_on_the_adsorbate_by_hirshfeld": 0.0}, "vibrations": {"about": "Harmonic and unscaled. The slab is fixed. Modes against the surface are rough, and those under 100 cm⁻¹ aren't listed.", "free_per_cm": [1230, 1227, 1079, 700, 505, 505], "adsorbed_per_cm": [1026, 984, 982, 698, 505, 505, 220, 220, 215], "change_of_zero_point_energy_on_adsorption_eV": 0.02}, "other_relaxed_structures": [{"binding": "Its C is bonded to 1 O of the surface; 2 of its F are each bonded to 1 Ru of the surface. Within the slab 2 Ru–O bonds opened.", "closest_bonds": ["adsorbate C (which had bonds to 3 F) to surface O (which had bonds to 3 Ru), 1.25 Å", "adsorbate F (which had bonds to 1 C) to surface Ru, 2.27 Å"], "energy_from_the_same_zero_eV": -2.16}, {"binding": "Its C is bonded to 1 O of the surface; 1 of its F is bonded to 1 Ru of the surface. Within the slab 1 Ru–O bond opened.", "closest_bonds": ["adsorbate C (which had bonds to 3 F) to surface O (which had bonds to 3 Ru), 1.30 Å", "adsorbate F (which had bonds to 1 C) to surface Ru, 2.30 Å"], "energy_from_the_same_zero_eV": -2.12}], "structure": {"about": "In Å, from the slab's nearest atom, with z along the outward normal.", "cell_ang": [[10.788, 0.0, 0.0], [-5.394, 9.343, 0.0], [0.0, 0.0, 24.0]], "adsorbate": ["C 0.01 0.00 2.12", "F 1.09 0.63 2.67", "F -1.08 0.62 2.68", "F 0.01 -1.25 2.67"], "nearest_atoms_of_the_slab": ["Ru 0.00 0.00 0.00", "O 0.01 3.12 1.16", "O 2.71 -1.57 1.16", "O -2.70 -1.57 1.16", "Ru 1.44 2.29 0.04", "Ru 2.70 0.09 0.04", "Ru 1.27 -2.39 0.04", "Ru -1.27 -2.39 0.04", "Ru -1.43 2.30 0.04", "Ru -2.71 0.09 0.04"]}}, "as_the_other_functionals_relaxed_it": {"rev-vdW-DF2": {"lattice_longer_by_percent": 0.5, "bond_from_its_C_to_Ru_ang": 2.14}, "vdW-DF2": {"lattice_longer_by_percent": 3.6, "bond_from_its_C_to_Ru_ang": 2.19}}, "orbital_levels_from_the_vacuum_eV": {"about": "An empty level within 1.2 eV of the vacuum is left out.", "r²SCAN+rVV10": {"free_adsorbate": {"highest_filled": -6.77, "lowest_empty": -2.92}}}, "runs_below": "They are those on the slab with its adsorbate, and any that ran out of memory. The references' had like inputs, and are left out with their warnings. The first steps were stopped after six on purpose, which the DFT code can call a failure.", "run_times": ["relaxations with a learned potential, and not DFT (72 atoms): 23 s on one shared H100.", "search for poses with the learned potential PET-MAD-S 1.6.0 and D3 (72 atoms): 764 s on 16 vCPUs (AMD EPYC).", "r²SCAN+rVV10 first steps from several poses in the DFT code, 3 runs (72 atoms): 609 to 2,878 s each on 8 vCPUs (AMD EPYC, Intel Xeon).", "r²SCAN+rVV10 forces at displaced structures, for vibrations, in the DFT code (72 atoms): 1,819 s on 8 vCPUs (Intel Xeon).", "r²SCAN+rVV10 single point (72 atoms): 4,254 s on 16 vCPUs (Intel Xeon).", "r²SCAN+rVV10 single point, 2 runs (72 atoms): 246 to 661 s each on 8 vCPUs (AMD EPYC, Intel Xeon).", "rev-vdW-DF2 relaxation (72 atoms): 119 s on 8 vCPUs (Intel Xeon).", "rev-vdW-DF2 single point (72 atoms): 80 s on 8 vCPUs (AMD EPYC).", "vdW-DF2 relaxation (72 atoms): 101 s on 8 vCPUs (AMD EPYC).", "vdW-DF2 single point (72 atoms): 231 s on 8 vCPUs (Intel Xeon)."]}